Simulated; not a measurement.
{"formula": "C18H5F5", "space_group": "P-1", "property": "band gap", "method": {"name": "HSE06, without phonons or spin–orbit coupling, but for the values that name the coupling", "program": "dft", "known_error": ""}, "notes": ["HSE06's band edges were sought on its k-mesh, at points where the ground state's bands lie at or near their edges, and where its own levels pointed to a narrower gap. So a place that symmetry doesn't fix is usually taken from those bands, and is only rough.", "Coordinates of k are in the reciprocal axes of the conventional cell."], "structure": {"cell": {"a": 7.243, "b": 7.766, "c": 12.782, "alpha": 99.65, "beta": 93.63, "gamma": 112.85}, "sites": [["C", "2i", 0.0877, 0.091, 0.2461], ["C", "2i", 0.1098, 0.2564, 0.3165], ["C", "2i", 0.135, 0.0976, 0.1424], ["C", "2i", 0.1804, 0.432, 0.2835], ["C", "2i", 0.1991, 0.5998, 0.3536], ["C", "2i", 0.2064, 0.2714, 0.1094], ["C", "2i", 0.214, 0.7465, 0.4132], ["C", "2i", 0.2298, 0.438, 0.179], ["C", "2i", 0.2336, 0.9081, 0.4781], ["C", "2i", 0.2366, 0.5337, 0.8298], ["C", "2i", 0.251, 0.0566, 0.5376], ["C", "2i", 0.2571, 0.7001, 0.898], ["C", "2i", 0.2702, 0.2186, 0.602], ["C", "2i", 0.2851, 0.3655, 0.6613], ["C", "2i", 0.3038, 0.5341, 0.7294], ["C", "2i", 0.3453, 0.8732, 0.8665], ["C", "2i", 0.3936, 0.712, 0.7005], ["C", "2i", 0.4153, 0.8796, 0.7681], ["H", "2i", 0.0341, 0.9565, 0.2723], ["H", "2i", 0.0741, 0.2524, 0.3973], ["H", "2i", 0.117, 0.9677, 0.0876], ["H", "2i", 0.243, 0.2766, 0.0288], ["H", "2i", 0.285, 0.5738, 0.1541], ["F", "2i", 0.1484, 0.3685, 0.8609], ["F", "2i", 0.1923, 0.6953, 0.9933], ["F", "2i", 0.365, 0.0344, 0.9312], ["F", "2i", 0.4618, 0.7203, 0.607], ["F", "2i", 0.5056, 0.0474, 0.741]], "relaxed_in": "r²SCAN+rVV10", "starting_structure": "a measured one from the Crystallography Open Database"}, "values": {"band_gap_eV": 2.88, "gap_type": "direct", "valence_top_at": "near k = (0.04, 0.01, −0.21)", "conduction_bottom_at": "near k = (0.04, 0.01, −0.21)", "least_direct_gap_eV": 2.88, "band_gap_with_spin_orbit_eV": 2.88}, "ground_state": {"method": "r²SCAN+rVV10", "program": "dft", "energy_above_hull_meV_per_atom": 515, "band_gap_eV": 2.31, "magnetic_order": "none"}, "notes_on_the_results": {"notes": ["The valence bands are as high at Γ, to within 0.01 eV.", "The conduction bands are as low at the zone-boundary point k = (0, 0.5, 0), to within 0.01 eV.", "Spin–orbit coupling doesn't change the gap in r²SCAN on this structure, and so is taken not to change HSE06's.", "The remaining notes are on the crystal's structure and ground state.", "Its volume ends 6% smaller than in the measured structure from which it began. The calculation leaves out thermal and zero-point expansion."]}, "run_times": {"this_property": ["HSE06 single point with band energies (56 atoms, 18 k-points, bands at 7 k-points): 27 s on 32 vCPUs (AMD EPYC).", "r²SCAN single point, 2 runs (56 atoms): 15 s (18 k-points) and 35 s (75 k-points) on 16 vCPUs (Intel Xeon).", "r²SCAN single point with band energies, 3 runs (56 atoms, 18 k-points): from 16 s (bands at 15 k-points) to 56 s (bands at 95 k-points) on 16 vCPUs (Intel Xeon), summing to 94 s.", "r²SCAN+SOC single point with band energies (56 atoms, 18 k-points, with a search for the band edges over many further k-points): 17 s on 16 vCPUs (AMD EPYC).", "Together these used 57 vCPU-minutes.", "Of these, the runs added for a study of the band edges with spin–orbit coupling (methods run: r²SCAN, r²SCAN+SOC) used 43 vCPU-minutes.", "A calculation may also rest on runs that weren't added for it."]}}